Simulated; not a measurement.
{"formula": "TeS2", "space_group": "Pbcn", "property": "refractive index and optical absorption", "method": {"name": "r²SCAN+rVV10 by independent particles, moved to HSE06's gap, without excitons, local fields, phonons or spin–orbit coupling", "program": "dft", "known_error": "In our tests on 54 crystals with direct gaps over 1.2 eV, it missed the refractive index measured below the gap by 3% on average, while Abbe numbers were about a quarter too high, and absorption near the edge was often only half the measured."}, "notes": ["Local fields would lower the index and the absorption most for light polarised perpendicular to its chains. If p, d or f levels of Te form a band edge, spin–orbit coupling mixes them, which can shrink the spread between polarisations.", "The onsets share the error of HSE06's gap. In our tests on 150 semiconductors to which it gave 1 to 4 eV, HSE06 missed the measured gap by 0.3 eV on average, and was up to about 1 eV too narrow in ionic ones.", "The remaining notes are on the crystal's structure and ground state.", "The gap in r²SCAN+rVV10 is typically 20 to 30% too narrow, by our tests."], "caution": "Some of these results are doubtful; see the notes after them.", "values": {"refractive_index_at_long_wavelengths": 2.98, "electronic_permittivity": 8.87, "refractive_index_at_589_nm": 3.6, "refractive_index_at_589_nm_by_polarisation": {"along a": 3.46, "along b": 2.82, "along c": 4.34}, "birefringence_at_long_wavelengths": 0.932, "birefringence_at_589_nm": 1.519, "abbe_number": null, "onset_of_direct_absorption_at_1_per_μm_eV": 2.19, "onset_above_band_gap_eV": 0.22, "onset_of_direct_absorption_at_10_per_μm_eV": 2.59, "direct_absorption_at_589_nm_per_μm": 0.76, "efficiency_of_an_ideal_solar_cell_0.5_μm_thick_by_direct_absorption_percent": 18.3}, "structure": {"cell": {"a": 6.554, "b": 7.991, "c": 6.546}, "sites": [["Te", "4c", 0, 0.1032, 0.25], ["S", "8d", 0.237, 0.0727, 0.5762]], "relaxed_in": "r²SCAN+rVV10", "starting_structure": "a calculated one from the Open Quantum Materials Database"}, "ground_state": {"method": "r²SCAN+rVV10", "program": "dft", "energy_above_hull_meV_per_atom": 83, "magnetic_order": "none"}, "notes_on_the_results": {"notes": ["Every transition is moved up by 0.44 eV, which makes the least direct gap 1.98 eV, as in HSE06. That is also its band gap.", "The transition across r²SCAN+rVV10's least direct gap, at Γ, is allowed: its Kane energy 2|p|²/m is 1.29 eV, as a mean over polarisations (3.9 along a, 0.00 along b and 0.00 along c).", "Some polarisation reaches 1 per μm at 2.00 eV, and at 2.39 eV all of them do, a spread of 0.39 eV. By axis, it is first reached at 2.00 eV along a, 2.39 eV along b and 2.35 eV along c.", "Up to 9 eV, the mean ε₂, smoothed by 0.1 eV, has peaks of 15 at 2.9 eV, 13 at 3.4 eV, 13 at 4.1 eV and 6.1 at 7.7 eV.", "Light of 589 nm lies above the direct gap, so the index there is the real part of a complex one, which we haven't tested and which can change fast with the wavelength. The mean index rises by 1.0621 from 656 to 486 nm, for an Abbe number of 2.4, which doesn't count, since the crystal absorbs at or near those wavelengths.", "Sunlight (AM1.5G) offers 15.1 mA/cm² above the band gap of 1.98 eV, of which a film 500 nm thick on a mirror, with no reflection at its front, absorbs 11.9. With only the radiative loss of a perfect absorber with that gap, a film's efficiency would be 18.3%.", "Spin–orbit coupling, which is left out, narrows the least direct gap by 0.05 eV, and may move the onsets by as much.", "The remaining notes are on the crystal's structure and ground state.", "Another structure of this formula, one built by analogy with a form of TeSe₂, in space group C2, lies 30 meV per atom below the crystal."]}, "run_times": {"this_property": ["HSE06 single point with band energies (12 atoms, 36 k-points, bands at 9 k-points): 20 s on 16 vCPUs (AMD EPYC).", "r²SCAN+rVV10 single point with independent-particle optics (12 atoms, 54 k-points, 117 bands, k·p interpolation between the k-points): 53 s on 4 vCPUs (AMD EPYC).", "r²SCAN+rVV10 single point with independent-particle optics (12 atoms, 54 k-points, 1 k-point for the optics, 23 empty bands): 24 s on 4 vCPUs (AMD EPYC).", "Together these used 10 vCPU-minutes."]}}